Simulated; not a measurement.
{"material": "amorphous Al₁O₁.₀₉N₀.₂₇ on Si", "family": "amorphous insulators on silicon, germanium and other cubic channels", "design": {"channel": "Si", "host": "Al", "guest": null, "share": 0.1, "nitrogen": 0.2}, "what": "one periodic stack of amorphous Al₁O₁.₀₉N₀.₂₇ and Si(001), with two interfaces", "formula": "Al59N19O76Si88", "method": "A stack is periodic, with two abrupt interfaces on Si(001), and has no native oxide, interlayer, hydrogen or fixed charge. The insulator has just enough extra anions to take the electrons of the faces' cut bonds. The insulator was melted and quenched between the faces by the learned potential PET-MAD, with every mass set to 25 u, under restraints that keep the channel whole, its back bonds free of anions, the anions apart and the film unpolarised. Then r²SCAN relaxed it for up to about eight steps at one k-point, with the channel's inner planes held, and lined up the two sides by the potentials at their atoms. The insulator's edges are medians over 6 cells of the glass alone, which PET-MAD quenched and r²SCAN relaxed. They are from PBE0 with 1/ε∞ of exact exchange, in one snapshot of PET-MAD's zero-point and 300 K vibrations. The channel's edges are HSE06's at r²SCAN's lattice, with the valence edge raised as spin–orbit coupling raises r²SCAN's. The code is our DFT code, but for the channel's lattice and spin–orbit shift and the glass's ε∞, which are VASP's.", "check_against_measurements": {"summary": "This method failed its check, against internal photoemission from one group on 12 channels and photoemission from seven groups on silicon. Between channels, a change in the insulator's conduction edge over the channel's valence edge was 0.68 eV off (root mean square), where 0.5 was allowed and predicting no change gives 0.70. A change of insulator was 0.69 eV off for electrons, against 0.64, and 0.87 for holes, against 0.92. Without silica, both were about twice as far off as predicting no change. Against internal photoemission, the conduction edges of insulators other than silica lay 0.5 eV too low on silicon, on average, and 0.5 eV too high on germanium. Barriers for holes were 0.7 eV too high on average, and Al₂O₃'s and HfO₂'s on silicon 0.9 to 2.3 eV too high. Nine of the alloy channels weren't compared, SiGe among them. The channel's gap, which the barrier for electrons subtracts, is unchecked, as are the density, the permittivity and the bonds.", "properties": {}}, "caveats": ["The potential feels no long-range field, and it sets where the ions near the interface end up, and so the interface's dipole. Melting eight pairs again in r²SCAN moved their mean barriers by up to 0.7 eV, and the standard errors leave that out.", "A stack has a gap if r²SCAN gives it over 0.3 eV at its one k-point. The others are averaged in, and the mean is unsound if they are the majority.", "By our own rule, a cell is partly crystallised if its cations' strongest Bragg peak is over half a perfect crystal's. Glassy ones have 0.15 to 0.4 of it, and some lie between.", "The hybrid's gaps of these glasses can miss those of real films by about 2 eV either way. Silica's is 9.9 eV against a measured 8.9 (Afanas'ev and Stesmans, 2000)."], "why_null": "On silicon, melts by this potential put the conduction edges of Al₂O₃, AlN and ZrO₂ 0.9 to 1.7 eV below those from internal photoemission, so such melts' barriers are left null where the cations are mostly Al or mostly Zr.", "against_photoemission": "This very pair wasn't compared. In the check's Al₂O₃ on Si, the insulator's conduction edge over the channel's valence edge is 1.37 eV below the median of 4 series of measurements (whose values span 0.6 eV), and the barrier for holes is 1.87 eV above the median of 6 series of measurements (whose values span 1.0 eV). Nitrogen moves the valence edge, and this design may miss by another amount.", "this_stack": {"electron_barrier_ev": null, "hole_barrier_ev": null, "r2scan_gap_at_one_k_point_ev": 0.606}, "mean_of_all_stacks": {"electron_barrier_ev": null, "hole_barrier_ev": null, "percent_with_a_gap": 70.0}, "partly_crystallised": false, "strongest_bragg_peak_of_the_cations": 0.161, "mean_atom_of_the_channel_faces": {"bonds_to_insulator_anions": 1.938, "bonds_to_insulator_cations": 0.125, "bonds_along_the_face": 0.0, "share_with_under_four_bonds": 0.062}, "largest_force_left_ev_angstrom": 0.075, "quench_ps": 14.4, "structure_from_learned_potential": {"lattice_angstrom": [[10.88, 0.0, 0.0], [0.0, 10.88, 0.0], [0.0, 0.0, 30.537]], "sites_fractional": [["Si", 0.9684, 0.9691, 0.4275], ["Si", 0.2594, 0.2769, 0.4444], ["Si", 0.9772, 0.4767, 0.4477], ["Si", 0.256, 0.7687, 0.4466], ["Si", 0.4743, 0.9736, 0.449], ["Si", 0.7899, 0.2597, 0.4498], ["Si", 0.4725, 0.4826, 0.4512], ["Si", 0.7806, 0.7611, 0.4507], ["Si", 0.1207, 0.3814, 0.3997], ["Si", 0.3712, 0.123, 0.4051], ["Si", 0.1283, 0.8679, 0.3964], ["Si", 0.3682, 0.62, 0.4033], ["Si", 0.6307, 0.3764, 0.4091], ["Si", 0.8711, 0.1313, 0.3956], ["Si", 0.6267, 0.8683, 0.4067], ["Si", 0.8703, 0.6172, 0.4023], ["Si", 0.0043, 0.2522, 0.3547], ["Si", 0.2517, 0.0036, 0.3561], ["Si", 0.9946, 0.7414, 0.3561], ["Si", 0.2487, 0.5017, 0.3557], ["Si", 0.5031, 0.2508, 0.361], ["Si", 0.7423, 0.9937, 0.3571], ["Si", 0.4995, 0.7472, 0.3592], ["Si", 0.7442, 0.4967, 0.3578], ["Si", 0.125, 0.125, 0.3117], ["Si", 0.375, 0.375, 0.3117], ["Si", 0.125, 0.625, 0.3117], ["Si", 0.375, 0.875, 0.3117], ["Si", 0.625, 0.125, 0.3117], ["Si", 0.875, 0.375, 0.3117], ["Si", 0.625, 0.625, 0.3117], ["Si", 0.875, 0.875, 0.3117], ["Si", 0.0, 0.0, 0.2672], ["Si", 0.25, 0.25, 0.2672], ["Si", 0.0, 0.5, 0.2672], ["Si", 0.25, 0.75, 0.2672], ["Si", 0.5, 0.0, 0.2672], ["Si", 0.75, 0.25, 0.2672], ["Si", 0.5, 0.5, 0.2672], ["Si", 0.75, 0.75, 0.2672], ["Si", 0.125, 0.375, 0.2227], ["Si", 0.375, 0.125, 0.2227], ["Si", 0.125, 0.875, 0.2227], ["Si", 0.375, 0.625, 0.2227], ["Si", 0.625, 0.375, 0.2227], ["Si", 0.875, 0.125, 0.2227], ["Si", 0.625, 0.875, 0.2227], ["Si", 0.875, 0.625, 0.2227], ["Si", 0.0, 0.25, 0.1781], ["Si", 0.25, 0.0, 0.1781], ["Si", 0.0, 0.75, 0.1781], ["Si", 0.25, 0.5, 0.1781], ["Si", 0.5, 0.25, 0.1781], ["Si", 0.75, 0.0, 0.1781], ["Si", 0.5, 0.75, 0.1781], ["Si", 0.75, 0.5, 0.1781], ["Si", 0.125, 0.125, 0.1336], ["Si", 0.375, 0.375, 0.1336], ["Si", 0.125, 0.625, 0.1336], ["Si", 0.375, 0.875, 0.1336], ["Si", 0.625, 0.125, 0.1336], ["Si", 0.875, 0.375, 0.1336], ["Si", 0.625, 0.625, 0.1336], ["Si", 0.875, 0.875, 0.1336], ["Si", 0.9937, 0.008, 0.0868], ["Si", 0.2474, 0.2525, 0.085], ["Si", 0.9991, 0.4998, 0.0936], ["Si", 0.2511, 0.7554, 0.0864], ["Si", 0.4983, 0.0003, 0.0833], ["Si", 0.7483, 0.2509, 0.0928], ["Si", 0.4921, 0.5031, 0.0881], ["Si", 0.7451, 0.7607, 0.089], ["Si", 0.1108, 0.3882, 0.0437], ["Si", 0.3703, 0.1294, 0.0368], ["Si", 0.1221, 0.8855, 0.0425], ["Si", 0.382, 0.6364, 0.039], ["Si", 0.6221, 0.3683, 0.0502], ["Si", 0.863, 0.142, 0.0427], ["Si", 0.6336, 0.878, 0.0357], ["Si", 0.8757, 0.6257, 0.0534], ["Si", 0.946, 0.3072, 0.9996], ["Si", 0.2458, 0.9949, 0.9903], ["Si", 0.998, 0.7398, 0.0065], ["Si", 0.2159, 0.5388, 0.0028], ["Si", 0.5265, 0.2443, 0.9968], ["Si", 0.7308, 0.0428, 0.9909], ["Si", 0.5538, 0.7109, 0.991], ["Si", 0.7466, 0.5025, 0.0118], ["O", 0.7338, 0.5101, 0.8078], ["Al", 0.2445, 0.7734, 0.8362], ["Al", 0.9735, 0.75, 0.835], ["N", 0.6306, 0.7034, 0.5748], ["O", 0.8283, 0.0526, 0.8195], ["O", 0.1961, 0.1487, 0.6037], ["Al", 0.6656, 0.1078, 0.8114], ["Al", 0.0157, 0.5409, 0.7681], ["O", 0.5238, 0.283, 0.7298], ["O", 0.9558, 0.1008, 0.8873], ["O", 0.3456, 0.8836, 0.8112], ["O", 0.7676, 0.9635, 0.5523], ["O", 0.9769, 0.2489, 0.9517], ["Al", 0.1081, 0.9041, 0.7613], ["Al", 0.2512, 0.1457, 0.9035], ["Al", 0.6799, 0.2373, 0.7348], ["Al", 0.9767, 0.0285, 0.6969], ["Al", 0.0968, 0.54, 0.5388], ["Al", 0.6082, 0.9339, 0.7478], ["O", 0.1039, 0.8117, 0.8097], ["O", 0.8999, 0.005, 0.6455], ["O", 0.7264, 0.2607, 0.7912], ["O", 0.7074, 0.8229, 0.7299], ["O", 0.8322, 0.7889, 0.8097], ["Al", 0.6421, 0.5995, 0.5264], ["Al", 0.587, 0.5377, 0.8239], ["O", 0.1449, 0.6644, 0.5751], ["Al", 0.1843, 0.1744, 0.8067], ["Al", 0.3224, 0.3568, 0.5214], ["O", 0.1674, 0.528, 0.7457], ["O", 0.4947, 0.3551, 0.9626], ["O", 0.2192, 0.8171, 0.7348], ["O", 0.8941, 0.7854, 0.9723], ["O", 0.4467, 0.0364, 0.5924], ["Al", 0.7547, 0.8043, 0.5502], ["O", 0.829, 0.4384, 0.6185], ["O", 0.9381, 0.3983, 0.7622], ["Al", 0.9492, 0.1124, 0.7873], ["O", 0.7627, 0.6156, 0.6679], ["Al", 0.1244, 0.6825, 0.9179], ["O", 0.0723, 0.9046, 0.5801], ["Al", 0.8207, 0.1017, 0.5331], ["Al", 0.1208, 0.0556, 0.5629], ["O", 0.357, 0.2166, 0.6586], ["Al", 0.944, 0.3125, 0.7073], ["Al", 0.8124, 0.3796, 0.5656], ["O", 0.0341, 0.5559, 0.487], ["N", 0.1657, 0.0622, 0.9477], ["Al", 0.1824, 0.439, 0.6945], ["O", 0.8892, 0.378, 0.8618], ["O", 0.9945, 0.1282, 0.5332], ["O", 0.1679, 0.4787, 0.6371], ["Al", 0.8071, 0.0314, 0.8818], ["O", 0.798, 0.2145, 0.5753], ["O", 0.0635, 0.526, 0.9046], ["Al", 0.9917, 0.2541, 0.8737], ["Al", 0.1974, 0.8131, 0.5483], ["N", 0.372, 0.7902, 0.5529], ["Al", 0.9186, 0.5363, 0.8758], ["Al", 0.511, 0.431, 0.5873], ["Al", 0.9981, 0.401, 0.6244], ["O", 0.2513, 0.4591, 0.9598], ["Al", 0.2565, 0.6088, 0.6175], ["O", 0.4995, 0.0059, 0.5], ["O", 0.1465, 0.2729, 0.8928], ["Al", 0.627, 0.6046, 0.9199], ["Al", 0.4139, 0.0202, 0.8349], ["N", 0.9994, 0.4022, 0.5611], ["N", 0.5615, 0.8272, 0.6442], ["O", 0.4595, 0.8974, 0.7274], ["O", 0.1859, 0.2683, 0.4973], ["O", 0.2839, 0.2697, 0.7806], ["O", 0.8369, 0.0245, 0.9495], ["O", 0.881, 0.8801, 0.4564], ["N", 0.7579, 0.7055, 0.5011], ["O", 0.3393, 0.8941, 0.9693], ["Al", 0.5717, 0.9909, 0.6267], ["O", 0.5742, 0.6992, 0.8304], ["Al", 0.9628, 0.8675, 0.6204], ["O", 0.7894, 0.6206, 0.9], ["O", 0.955, 0.9102, 0.7392], ["N", 0.2821, 0.7231, 0.8921], ["O", 0.3455, 0.4438, 0.7059], ["N", 0.0005, 0.7645, 0.8918], ["Al", 0.9967, 0.089, 0.9438], ["O", 0.3658, 0.8693, 0.4517], ["O", 0.6011, 0.9415, 0.8087], ["O", 0.5669, 0.4046, 0.6457], ["Al", 0.1803, 0.8379, 0.6767], ["N", 0.4986, 0.5674, 0.4974], ["O", 0.6647, 0.4487, 0.5541], ["O", 0.8384, 0.7803, 0.6034], ["N", 0.6552, 0.5898, 0.9799], ["O", 0.105, 0.0524, 0.7801], ["O", 0.9217, 0.1551, 0.7306], ["O", 0.1921, 0.7495, 0.4939], ["Al", 0.3734, 0.6193, 0.5337], ["O", 0.8474, 0.4149, 0.9849], ["Al", 0.1815, 0.4205, 0.9113], ["O", 0.94, 0.2498, 0.6487], ["O", 0.4954, 0.1531, 0.8114], ["Al", 0.6818, 0.8158, 0.8351], ["Al", 0.3623, 0.1819, 0.6002], ["Al", 0.4423, 0.7753, 0.6847], ["Al", 0.8456, 0.7929, 0.7523], ["Al", 0.8524, 0.7702, 0.9179], ["O", 0.4219, 0.6713, 0.7328], ["O", 0.2413, 0.9868, 0.5341], ["Al", 0.824, 0.3835, 0.8052], ["N", 0.3785, 0.3614, 0.4643], ["O", 0.7654, 0.3392, 0.7013], ["N", 0.6078, 0.1262, 0.9685], ["N", 0.532, 0.5066, 0.882], ["O", 0.4525, 0.973, 0.8904], ["Al", 0.4446, 0.3776, 0.9094], ["O", 0.6692, 0.1038, 0.6444], ["Al", 0.5408, 0.1038, 0.9129], ["O", 0.7564, 0.8725, 0.8852], ["N", 0.1383, 0.0059, 0.6825], ["N", 0.4126, 0.3059, 0.5674], ["O", 0.0241, 0.7624, 0.6618], ["Al", 0.4403, 0.2887, 0.7819], ["Al", 0.0252, 0.2864, 0.5154], ["O", 0.9838, 0.5878, 0.8231], ["O", 0.2644, 0.0908, 0.8484], ["Al", 0.3774, 0.5883, 0.866], ["N", 0.413, 0.5718, 0.5934], ["Al", 0.4731, 0.7344, 0.5973], ["O", 0.7506, 0.1629, 0.4874], ["N", 0.9105, 0.3449, 0.4722], ["O", 0.9325, 0.6592, 0.7382], ["O", 0.6653, 0.0818, 0.7464], ["Al", 0.4484, 0.338, 0.6823], ["O", 0.1166, 0.6568, 0.9783], ["O", 0.9819, 0.4756, 0.681], ["Al", 0.7003, 0.7267, 0.6293], ["O", 0.3112, 0.4429, 0.8791], ["Al", 0.3669, 0.802, 0.7617], ["O", 0.2532, 0.503, 0.5278], ["Al", 0.7224, 0.4499, 0.6609], ["Al", 0.4007, 0.9541, 0.5408], ["Al", 0.8191, 0.1468, 0.6289], ["O", 0.6655, 0.114, 0.8747], ["Al", 0.3429, 0.5406, 0.7578], ["O", 0.3147, 0.6406, 0.8101], ["Al", 0.4011, 0.8333, 0.9217], ["Al", 0.1938, 0.159, 0.6653], ["N", 0.5319, 0.7411, 0.9361], ["O", 0.4091, 0.2097, 0.9051], ["Al", 0.9288, 0.6315, 0.681], ["N", 0.3027, 0.7485, 0.6507], ["O", 0.1252, 0.2855, 0.6961], ["O", 0.0302, 0.2294, 0.8178], ["O", 0.4631, 0.4553, 0.7915]]}, "structure_after_r2scan": {"lattice_angstrom": [[10.88, 0.0, 0.0], [0.0, 10.88, 0.0], [0.0, 0.0, 30.537]], "sites_fractional": [["Si", 0.9694, 0.9646, 0.4257], ["Si", 0.2634, 0.274, 0.4439], ["Si", 0.98, 0.4744, 0.4485], ["Si", 0.2596, 0.7651, 0.446], ["Si", 0.4753, 0.972, 0.4482], ["Si", 0.7932, 0.2561, 0.4502], ["Si", 0.4772, 0.4784, 0.4509], ["Si", 0.781, 0.7594, 0.45], ["Si", 0.1231, 0.3809, 0.4005], ["Si", 0.3722, 0.1208, 0.4047], ["Si", 0.132, 0.8653, 0.3962], ["Si", 0.3718, 0.6165, 0.4037], ["Si", 0.6349, 0.3739, 0.4098], ["Si", 0.8735, 0.131, 0.3954], ["Si", 0.628, 0.8682, 0.4065], ["Si", 0.8714, 0.6142, 0.403], ["Si", 0.0058, 0.2531, 0.3545], ["Si", 0.2524, 0.0031, 0.3556], ["Si", 0.9936, 0.74, 0.3561], ["Si", 0.2496, 0.5017, 0.3557], ["Si", 0.5038, 0.2507, 0.3607], ["Si", 0.7432, 0.9931, 0.3567], ["Si", 0.4994, 0.7469, 0.359], ["Si", 0.745, 0.4955, 0.3576], ["Si", 0.125, 0.125, 0.3117], ["Si", 0.375, 0.375, 0.3117], ["Si", 0.125, 0.625, 0.3117], ["Si", 0.375, 0.875, 0.3117], ["Si", 0.625, 0.125, 0.3117], ["Si", 0.875, 0.375, 0.3117], ["Si", 0.625, 0.625, 0.3117], ["Si", 0.875, 0.875, 0.3117], ["Si", 0.0, 0.0, 0.2672], ["Si", 0.25, 0.25, 0.2672], ["Si", 0.0, 0.5, 0.2672], ["Si", 0.25, 0.75, 0.2672], ["Si", 0.5, 0.0, 0.2672], ["Si", 0.75, 0.25, 0.2672], ["Si", 0.5, 0.5, 0.2672], ["Si", 0.75, 0.75, 0.2672], ["Si", 0.125, 0.375, 0.2227], ["Si", 0.375, 0.125, 0.2227], ["Si", 0.125, 0.875, 0.2227], ["Si", 0.375, 0.625, 0.2227], ["Si", 0.625, 0.375, 0.2227], ["Si", 0.875, 0.125, 0.2227], ["Si", 0.625, 0.875, 0.2227], ["Si", 0.875, 0.625, 0.2227], ["Si", 0.0, 0.25, 0.1781], ["Si", 0.25, 0.0, 0.1781], ["Si", 0.0, 0.75, 0.1781], ["Si", 0.25, 0.5, 0.1781], ["Si", 0.5, 0.25, 0.1781], ["Si", 0.75, 0.0, 0.1781], ["Si", 0.5, 0.75, 0.1781], ["Si", 0.75, 0.5, 0.1781], ["Si", 0.125, 0.125, 0.1336], ["Si", 0.375, 0.375, 0.1336], ["Si", 0.125, 0.625, 0.1336], ["Si", 0.375, 0.875, 0.1336], ["Si", 0.625, 0.125, 0.1336], ["Si", 0.875, 0.375, 0.1336], ["Si", 0.625, 0.625, 0.1336], ["Si", 0.875, 0.875, 0.1336], ["Si", 0.9958, 0.0057, 0.087], ["Si", 0.2489, 0.2507, 0.0852], ["Si", 0.0009, 0.4981, 0.0937], ["Si", 0.2532, 0.7529, 0.0864], ["Si", 0.5005, 0.9993, 0.0831], ["Si", 0.7493, 0.2502, 0.0928], ["Si", 0.4936, 0.5013, 0.0882], ["Si", 0.7473, 0.759, 0.0889], ["Si", 0.1132, 0.3849, 0.0439], ["Si", 0.3726, 0.1283, 0.0363], ["Si", 0.1245, 0.8832, 0.0424], ["Si", 0.3858, 0.634, 0.0383], ["Si", 0.6236, 0.3672, 0.05], ["Si", 0.8664, 0.1395, 0.0431], ["Si", 0.6367, 0.8757, 0.0348], ["Si", 0.8774, 0.6229, 0.0534], ["Si", 0.9505, 0.3036, 0.9997], ["Si", 0.25, 0.9914, 0.9907], ["Si", 0.0026, 0.7354, 0.0072], ["Si", 0.2206, 0.5336, 0.0032], ["Si", 0.53, 0.2419, 0.9967], ["Si", 0.7353, 0.0408, 0.9914], ["Si", 0.5586, 0.7065, 0.9906], ["Si", 0.7511, 0.4984, 0.012], ["O", 0.7394, 0.4989, 0.8067], ["Al", 0.2503, 0.773, 0.8367], ["Al", 0.9824, 0.7419, 0.8336], ["N", 0.6365, 0.6972, 0.5753], ["O", 0.8367, 0.0437, 0.8196], ["O", 0.2038, 0.1371, 0.6043], ["Al", 0.6738, 0.0965, 0.8108], ["Al", 0.0239, 0.5298, 0.7674], ["O", 0.5319, 0.2731, 0.7298], ["O", 0.9611, 0.0955, 0.8881], ["O", 0.3528, 0.8801, 0.8113], ["O", 0.7778, 0.9567, 0.5528], ["O", 0.9828, 0.2465, 0.9515], ["Al", 0.1215, 0.8977, 0.7598], ["Al", 0.2567, 0.1406, 0.9039], ["Al", 0.688, 0.2264, 0.7345], ["Al", 0.9856, 0.0181, 0.697], ["Al", 0.1037, 0.5325, 0.539], ["Al", 0.6176, 0.9217, 0.7475], ["O", 0.1115, 0.8077, 0.8093], ["O", 0.9101, 0.9955, 0.6453], ["O", 0.7343, 0.2498, 0.7909], ["O", 0.7199, 0.8151, 0.7279], ["O", 0.8406, 0.7779, 0.8087], ["Al", 0.6479, 0.5946, 0.5262], ["Al", 0.5938, 0.5297, 0.8229], ["O", 0.1532, 0.6565, 0.5751], ["Al", 0.1901, 0.1671, 0.8067], ["Al", 0.33, 0.3498, 0.5208], ["O", 0.1766, 0.5144, 0.7458], ["O", 0.4995, 0.3515, 0.9618], ["O", 0.2306, 0.8031, 0.7355], ["O", 0.9029, 0.7799, 0.9714], ["O", 0.4546, 0.0266, 0.5921], ["Al", 0.7601, 0.7978, 0.5504], ["O", 0.8381, 0.4294, 0.6184], ["O", 0.9455, 0.3878, 0.7618], ["Al", 0.9575, 0.1023, 0.7874], ["O", 0.7705, 0.6051, 0.6676], ["Al", 0.1305, 0.6748, 0.918], ["O", 0.0787, 0.8961, 0.5796], ["Al", 0.8259, 0.0958, 0.5331], ["Al", 0.1265, 0.0476, 0.5627], ["O", 0.3677, 0.2026, 0.6585], ["Al", 0.9517, 0.3013, 0.707], ["Al", 0.8205, 0.373, 0.5652], ["O", 0.0353, 0.5527, 0.4885], ["N", 0.1697, 0.0585, 0.948], ["Al", 0.1898, 0.4265, 0.694], ["O", 0.8966, 0.3719, 0.8612], ["O", 0.0006, 0.1212, 0.5331], ["O", 0.1762, 0.4689, 0.6369], ["Al", 0.8138, 0.0247, 0.8819], ["O", 0.8056, 0.208, 0.5756], ["O", 0.0697, 0.5192, 0.9048], ["Al", 0.9982, 0.2481, 0.8741], ["Al", 0.2039, 0.8058, 0.5479], ["N", 0.3782, 0.7828, 0.5527], ["Al", 0.9266, 0.5303, 0.8753], ["Al", 0.5184, 0.4235, 0.5867], ["Al", 0.0062, 0.3892, 0.6239], ["O", 0.2563, 0.4557, 0.9597], ["Al", 0.2646, 0.5995, 0.6176], ["O", 0.5023, 0.0037, 0.4992], ["O", 0.1534, 0.2681, 0.8925], ["Al", 0.6328, 0.5982, 0.9198], ["Al", 0.4172, 0.0155, 0.8355], ["N", 0.0077, 0.3931, 0.5611], ["N", 0.5661, 0.8173, 0.6449], ["O", 0.4687, 0.8791, 0.73], ["O", 0.1916, 0.2616, 0.4964], ["O", 0.2922, 0.2588, 0.7802], ["O", 0.8399, 0.0214, 0.9498], ["O", 0.8831, 0.8778, 0.4555], ["N", 0.7601, 0.7029, 0.5007], ["O", 0.3436, 0.8911, 0.9694], ["Al", 0.5775, 0.9803, 0.627], ["O", 0.5828, 0.6917, 0.8281], ["Al", 0.9705, 0.857, 0.6201], ["O", 0.7957, 0.6124, 0.8995], ["O", 0.966, 0.8995, 0.7388], ["N", 0.2876, 0.7187, 0.8921], ["O", 0.353, 0.4298, 0.7048], ["N", 0.0065, 0.7521, 0.8906], ["Al", 0.0006, 0.0857, 0.9446], ["O", 0.3688, 0.8658, 0.452], ["O", 0.6149, 0.9312, 0.808], ["O", 0.5746, 0.395, 0.6455], ["Al", 0.1898, 0.825, 0.6774], ["N", 0.5038, 0.5601, 0.4979], ["O", 0.673, 0.4431, 0.5543], ["O", 0.8448, 0.7715, 0.6035], ["N", 0.6611, 0.5869, 0.9799], ["O", 0.1137, 0.0445, 0.78], ["O", 0.93, 0.1444, 0.7307], ["O", 0.1956, 0.745, 0.4934], ["Al", 0.3789, 0.6122, 0.5337], ["O", 0.8507, 0.4097, 0.9852], ["Al", 0.1881, 0.415, 0.9111], ["O", 0.9474, 0.2392, 0.6486], ["O", 0.5029, 0.1432, 0.8114], ["Al", 0.6921, 0.8067, 0.8346], ["Al", 0.3702, 0.1722, 0.5996], ["Al", 0.4487, 0.764, 0.6861], ["Al", 0.8561, 0.7829, 0.7514], ["Al", 0.8595, 0.7619, 0.9173], ["O", 0.431, 0.6545, 0.7317], ["O", 0.2475, 0.9803, 0.5342], ["Al", 0.8311, 0.3737, 0.8048], ["N", 0.3832, 0.3567, 0.4636], ["O", 0.7733, 0.3283, 0.7009], ["N", 0.6119, 0.1234, 0.9688], ["N", 0.539, 0.5012, 0.8812], ["O", 0.4579, 0.9689, 0.8907], ["Al", 0.4504, 0.3731, 0.9084], ["O", 0.6774, 0.0917, 0.6439], ["Al", 0.5472, 0.0997, 0.9129], ["O", 0.7652, 0.8646, 0.8846], ["N", 0.1485, 0.993, 0.6842], ["N", 0.4186, 0.2987, 0.5673], ["O", 0.0313, 0.7515, 0.6615], ["Al", 0.4482, 0.2781, 0.7816], ["Al", 0.0313, 0.2795, 0.5146], ["O", 0.9939, 0.5792, 0.8223], ["O", 0.2688, 0.0847, 0.849], ["Al", 0.3859, 0.5866, 0.8663], ["N", 0.4202, 0.5637, 0.5932], ["Al", 0.478, 0.7268, 0.5976], ["O", 0.7552, 0.1595, 0.4882], ["N", 0.9137, 0.3415, 0.4729], ["O", 0.942, 0.6482, 0.7375], ["O", 0.671, 0.0714, 0.7459], ["Al", 0.4578, 0.3256, 0.6817], ["O", 0.1217, 0.6513, 0.9789], ["O", 0.9909, 0.4636, 0.681], ["Al", 0.7067, 0.7183, 0.6296], ["O", 0.3171, 0.4419, 0.8789], ["Al", 0.3778, 0.7794, 0.7651], ["O", 0.2594, 0.4952, 0.5276], ["Al", 0.7305, 0.4395, 0.6606], ["Al", 0.4066, 0.9458, 0.5398], ["Al", 0.827, 0.1367, 0.6285], ["O", 0.6719, 0.1062, 0.8745], ["Al", 0.3515, 0.526, 0.7559], ["O", 0.3269, 0.644, 0.8085], ["Al", 0.4063, 0.8297, 0.9221], ["Al", 0.2045, 0.1458, 0.6659], ["N", 0.5357, 0.7347, 0.9354], ["O", 0.4149, 0.2056, 0.9045], ["Al", 0.937, 0.62, 0.6805], ["N", 0.3118, 0.7381, 0.6508], ["O", 0.1338, 0.273, 0.6956], ["O", 0.0364, 0.2199, 0.8182], ["O", 0.4683, 0.4453, 0.7911]]}, "definitions": "The barrier for holes is the channel's valence edge less the insulator's, and that for electrons is the insulator's conduction edge less the channel's. By our own rule, the glass's valence edge passes over one filled level for every 20 anions, which in oxides usually puts it 0.2 to 0.7 eV under the highest, and with nitrogen can put it further. Its conduction edge passes over up to as many empty levels that are spread over fewer than ten atoms.", "run_times": ["r²SCAN and HSE06 on the channel's crystal in our DFT code (8 atoms): 26 s on 16 vCPUs (Intel Xeon).", "melt, quench and vibrations of the glass with PET-MAD, 6 runs (130 atoms): 1,934 to 3,005 s each on 4 vCPUs (AMD EPYC).", "r²SCAN relaxation of the glass in our DFT code, 6 runs (130 atoms): 76 to 394 s each on 16 vCPUs (AMD EPYC, Intel Xeon).", "levels of the glass in our DFT code, once with HSE06 and twice with dielectric-dependent PBE0, 6 runs (130 atoms): 138 to 437 s each on 16 vCPUs (AMD EPYC, Intel Xeon).", "melt and quench of the insulator on the channel with PET-MAD, 10 runs (242 atoms): 604 to 11,287 s each on 16 vCPUs (AMD EPYC, Intel Xeon).", "r²SCAN relaxation of the stack in our DFT code, 10 runs (242 atoms): 94 to 238 s each on 16 vCPUs (AMD EPYC, Intel Xeon)."]}